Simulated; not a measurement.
{"formula": "BaBi2O6", "space_group": "P-31m", "property": "point defect", "of": {"defect": "Sn on Bi's site"}, "method": {"name": "HSE06 supercell at one k-point, with the atoms held where r²SCAN left them after a search in PBEsol, and corrected for its size", "program": "VASP 6.6.1, with our DFT code for the band gap and the permittivities, and pydefect 0.10.1 for the correction", "known_error": "Only two deep acceptors' levels were checked, which were 0.06 and 0.13 eV deeper than measured; it binds localised holes less deeply than our study in r²SCAN, by up to 2 eV in the widest gaps."}, "notes": ["Charges from +3 to −1 were calculated, in a supercell of 54 atoms whose images lie 9.7 Å apart. There, at one mean-value k-point, away from Γ, VASP relaxed 15 defect structures with PBEsol, and then, with r²SCAN, the best at each charge that the defect held. A relaxation stops, often at its first step in the second functional, once it is predicted to gain under 4 meV more in the first or 8 meV in the second, and that gain is counted. One that runs out of steps may have up to 50 meV left. The size correction (after Kumagai and Oba) uses a static permittivity of 8.3 to 13.0 by axis.", "Only the nearest neighbours are listed, so longer bonds may be left out.", "In such a compound of Bi, HSE06's gap may be too wide as well as too narrow, and the levels' depths err with it.", "The remaining notes are on the crystal's structure and ground state.", "The gap in r²SCAN is typically 20 to 30% too narrow, by our tests."], "caution": "Some of these results are doubtful; see the notes after them.", "values": {"host_band_gap_eV": 2.82, "stable_charges": null, "transition_levels": [{"charges": "+2/0", "above_valence_band_eV": null, "below_conduction_band_eV": null}, {"charges": "0/-1", "above_valence_band_eV": 1.18, "below_conduction_band_eV": 1.64}]}, "structure": {"cell": {"a": 5.606, "c": 5.779}, "sites": [["Ba", "1a", 0, 0, 0], ["Bi", "2d", "1/3", "2/3", 0.5], ["O", "6k", 0.3805, 0, 0.295]], "relaxed_in": "r²SCAN", "starting_structure": "a calculated one, made by putting other elements into a structure from the Materials Project or the Crystallography Open Database and relaxing it with the learned potential PET-OMat"}, "ground_state": {"method": "r²SCAN", "program": "our DFT code", "energy_above_hull_meV_per_atom": 0, "magnetic_order": "none"}, "notes_on_the_results": {"notes": ["VASP then ran HSE06 on four of the defect's structures and on the perfect cell, with the atoms held. Those are the states that were stable in r²SCAN or might become so, and the hybrid hasn't tested any other charge. The valence-band top is the perfect cell's highest level, moved by r²SCAN's step from its k-point to the true top, and the gap of 2.8 eV is HSE06's by our DFT code. These values leave out spin–orbit coupling, which widens the ground state's gap by 0.03 eV.", "As the Fermi level rises through the gap, the defect's charge seems to go from +2 to 0, then −1. (+2/0) isn't settled: at a charge of +1, a further electron may well be held like the one before it, but this method can't show by how much. Whatever that state's energy, the charges +2 and 0 cross 0.74 eV above the valence-band top and 2.07 eV below the conduction-band bottom. The charge of 0 may not be stable at all, since the state at a charge of +1 may lie lower. (0/−1) lies 1.18 eV above the valence-band top and 1.64 eV below the conduction-band bottom.", "Counting from the valence-band top, the study from r²SCAN's energies, in the same gap, has (+2/0) unsettled at 0.46 eV; (0/−1) at 1.48 eV. That study's energy at a charge of 0 isn't plain r²SCAN's, whose self-interaction tends to spread a carrier. The trapped hole's energy is taken from its orbital, as calculated in the same structure without that carrier.", "At a charge of −1, it has 6 O at 2.08 Å, where Bi had 6 O at 2.11 Å. At a charge of 0, with one unpaired electron and 85% of the atoms' spin on two O, it has 6 O at 2.05 to 2.10 Å, where Bi had 6 O at 2.11 Å. At a charge of +2, with one unpaired electron and 97% of the atoms' spin on two O, it has 6 O at 1.99 to 2.29 Å, where Bi had 6 O at 2.11 Å, and lies 0.6 Å off the site, and two O have formed a bond of 1.41 Å.", "At a charge of +2, HSE06 leaves a force of 1.7 eV/Å, net of any in the perfect cell, on an atom, so that state might gain up to some tenths of an eV by relaxing. With self-interaction taken out, the study in r²SCAN traps a hole 1.48 eV from the valence-band top, at a charge of 0. Methods can differ by half an eV or more on such a carrier, even on one structure.", "The remaining notes are on the crystal's structure and ground state.", "Learned potentials relaxed some other structures of this formula and put them higher, and DFT didn't calculate them, so one may still be lower."]}, "run_times": {"this_property": ["Our DFT code, HSE06 single point with band energies (9 atoms, 4×4×4 k-mesh, bands at 2 k-points): 25 s on 16 vCPUs (AMD EPYC).", "Our DFT code, r²SCAN single point with band energies (9 atoms, 5×5×5 k-mesh, bands at 4 k-points): 10 s on 4 vCPUs (AMD EPYC).", "Our DFT code, r²SCAN DFPT Γ-point phonons, permittivity and Born charges with their ground state (9 atoms, 5×5×5 k-mesh, further k-points of its own for the field's response): 27 s on 16 vCPUs (AMD EPYC).", "pydefect, finite-size charge corrections, 26 runs: 2 to 3 s each on 4 vCPUs, summing to 57 s.", "Its runs, timed or not, include those on the perfect crystal, and the semilocal search for the defect's structures."]}}